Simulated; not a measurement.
{"formula": "Cs2AgInCl6", "space_group": "Fm-3m", "property": "the gap, split-off energies, and Rashba and valley splittings of an insulator", "method": {"name": "a study of the band edges with spin–orbit coupling, starting from the crystal as relaxed in r²SCAN+rVV10", "program": "dft", "settings": {"functional": "r2SCAN"}, "run_in": "r²SCAN with spin–orbit coupling", "as_run": ["The DFT code calculated the crystal again in r²SCAN with spin–orbit coupling, self-consistently and with no atom moved."], "in_general": "The DFT code finds the band edges self-consistently with spin–orbit coupling, on the ground state's structure. A Rashba or other linear coefficient is half the slope at which the spins' branches part, from where time reversal joins them. In r²SCAN, split-off energies lie typically 5% under the measurements in Carrier and Wei (arXiv:cond-mat/0403409). One giant Rashba splitting matches Sakano's photoemission (arXiv:1205.3005). The gaps are too narrow. The DFT code gives the levels and spins. Our own scripts take their differences and slopes, and take the crystal field out of a split-off energy by Hopfield's model."}, "notes": ["The DFT code calculated the crystal again in r²SCAN with spin–orbit coupling, self-consistently and with no atom moved.", "The crystal has an inversion, which with time reversal keeps every level twofold, so no band's spins are split."], "structure": {"cell": {"a": 10.423}, "sites": [["Cs", "8c", 0.25, 0.25, 0.25], ["Ag", "4a", 0, 0, 0], ["In", "4b", 0.5, 0.5, 0.5], ["Cl", "24e", 0.2576, 0, 0]], "relaxed_in": "r²SCAN+rVV10", "starting_structure": "a measured one from the Crystallography Open Database"}, "values": {"band_gap_with_spin–orbit_coupling_in_r²SCAN_in_eV": 1.54, "split-off_energy_of_the_valence_edge_in_r²SCAN_in_eV": null, "spin_splitting_at_the_valence_edge_in_r²SCAN_in_meV": 0, "linear_coefficient_of_the_valence_edge's_spin_splitting_in_r²SCAN_in_eV_Å": 0, "share_of_Rashba's_pattern_in_the_valence_edge's_spins_in_r²SCAN_in_%": 0, "share_of_the_valence_edge's_spins_on_one_axis_in_r²SCAN_in_%": null, "overall_share_of_the_valence_edge's_spins_on_one_axis_in_r²SCAN_in_%": null, "split-off_energy_of_the_conduction_edge_in_r²SCAN_in_eV": null, "spin_splitting_at_the_conduction_edge_in_r²SCAN_in_meV": 0, "linear_coefficient_of_the_conduction_edge's_spin_splitting_in_r²SCAN_in_eV_Å": 0, "share_of_Rashba's_pattern_in_the_conduction_edge's_spins_in_r²SCAN_in_%": 0, "share_of_the_conduction_edge's_spins_on_one_axis_in_r²SCAN_in_%": null, "overall_share_of_the_conduction_edge's_spins_on_one_axis_in_r²SCAN_in_%": null, "valley_splitting_of_the_valence_edge_in_r²SCAN_in_meV": 0}, "notes_on_the_results": {"notes": ["Band gap with the coupling: 1.54 eV, direct, at Γ, against 1.56 eV without it.", "Without the coupling, neither edge is a threefold level that lies clear of the other bands, so no split-off energy is given."]}, "run_times": {"this_calculation": ["r²SCAN single point, 2 runs (10 atoms): 6 s (3×3×3 k-mesh) and 8 s (5×5×5 k-mesh) on 4 vCPUs (Intel Xeon).", "r²SCAN single point with band energies, 2 runs (10 atoms, 3×3×3 k-mesh): 5 s (bands at 2 k-points) and 8 s (bands at 20 k-points) on 4 vCPUs.", "r²SCAN+SOC single point with band energies (10 atoms, 3×3×3 k-mesh, with a search for the band edges over many further k-points): 7 s on 16 vCPUs (Intel Xeon).", "Together these used 3.7 vCPU-minutes."]}}